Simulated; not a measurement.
{"formula": "Cs(NH3)NH2", "space_group": "Pnma", "property": "electric field gradients and quadrupole couplings", "method": {"name": "r²SCAN", "program": "dft", "known_error": "In our tests on 74 crystals, 83 quadrupole couplings of various elements lay typically 10% from the measured ones, and within 25% four times in five, though small ones can be far off."}, "notes": ["The gradients are for atoms at rest. Vzz is the tensor's principal value of largest size. A coupling is the size of eQVzz/h, for the isotope's tabulated quadrupole moment Q (Stone, IAEA, INDC(NDS)-0833, 2021). A site's number counts its element's sites in the structure's order.", "Our tests had no ²H, and no ¹⁴N in a molecule. Where water or a CH₃, NH₃ or NH₄ group turns, a measured coupling is an average, and can be far smaller.", "The remaining notes are on the crystal's structure and ground state.", "The gap in r²SCAN is typically 20 to 30% too narrow, by our tests."], "caution": "The crystal's structure or ground state is in some doubt; see the notes after the results.", "structure": {"cell": {"a": 7.015, "b": 5.636, "c": 9.813}, "sites": [["Cs", "4c", 0.2047, 0.25, 0.0541], ["N", "4c", 0.1217, 0.25, 0.3695], ["N", "4c", 0.387, 0.25, 0.7231], ["H", "4c", 0.1164, 0.25, 0.4738], ["H", "4c", 0.2426, 0.25, 0.7121], ["H", "4c", 0.2658, 0.25, 0.3522], ["H", "8d", 0.0882, 0.6009, 0.282]], "relaxed_in": "r²SCAN", "starting_structure": "a calculated one from the Materials Project"}, "values": {"sites": {"Cs": {"Vzz_1e21_V_per_m2": -5.03, "asymmetry": 0.79, "isotope": "133Cs", "quadrupole_coupling_size_MHz": 0.417, "highest_NQR_line_MHz": 0.083}, "N1": {"Vzz_1e21_V_per_m2": -7.5, "asymmetry": 0.75, "Vzz_axis": "along b", "isotope": "14N", "quadrupole_coupling_size_MHz": 3.71, "highest_NQR_line_MHz": 3.47}, "N2": {"Vzz_1e21_V_per_m2": -7.09, "asymmetry": 0.29, "Vzz_axis": "at 71° to the line to its nearest atom, an H", "isotope": "14N", "quadrupole_coupling_size_MHz": 3.5, "highest_NQR_line_MHz": 2.88}, "H1": {"Vzz_1e21_V_per_m2": 3.83, "asymmetry": 0.14, "isotope": "2H", "quadrupole_coupling_size_MHz": 0.264, "highest_NQR_line_MHz": 0.207}, "H2": {"Vzz_1e21_V_per_m2": 3.68, "asymmetry": 0.11, "isotope": "2H", "quadrupole_coupling_size_MHz": 0.254, "highest_NQR_line_MHz": 0.198}, "H3": {"Vzz_1e21_V_per_m2": 3.79, "asymmetry": 0.14, "isotope": "2H", "quadrupole_coupling_size_MHz": 0.262, "highest_NQR_line_MHz": 0.206}, "H4": {"Vzz_1e21_V_per_m2": 2.85, "asymmetry": 0.13, "isotope": "2H", "quadrupole_coupling_size_MHz": 0.197, "highest_NQR_line_MHz": 0.154}}}, "ground_state": {"method": "r²SCAN", "program": "dft", "energy_above_hull_meV_per_atom": 15, "magnetic_order": "none"}, "notes_on_the_results": {"notes": ["By Löwdin's projections, N1's p orbital along the axis of Vzz holds 1.72 electrons, and the two across it 1.33 each on average; N2's p orbital along the axis of Vzz holds 1.72 electrons, and the two across it 1.32 each on average. These counts move charge from anions to cations, so they compare only between sites with like neighbours, and to about 0.03 electron. In our tests such counts followed large changes of a gradient, but not always those of about 10%.", "The remaining notes are on the crystal's structure and ground state.", "The crystal lies 15 meV per atom above another structure of this formula, one from the Materials Project in space group Pnma too but with its atoms arranged differently."]}, "run_times": {"this_property": ["r²SCAN single point with electric field gradients (32 atoms, 108 k-points): 6 s on 16 vCPUs (AMD EPYC).", "r²SCAN single point (32 atoms, 108 k-points): 9 s on 16 vCPUs (AMD EPYC).", "Together these used 4.0 vCPU-minutes."]}}